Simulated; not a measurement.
{"formula": "BaLaMnNbO6", "space_group": "P1", "property": "refractive index and optical absorption", "method": {"name": "r²SCAN+U by independent particles, moved to HSE06's gap, without excitons, local fields, phonons or spin–orbit coupling", "program": "dft", "known_error": "We have no test on magnets, and in our tests on 54 other crystals with direct gaps over 1.2 eV, it missed the refractive index measured below the gap by 3% on average."}, "notes": ["In a magnet one shift for all transitions is crude, and those within an ion's own shell, which colour many such crystals, are missing. r²SCAN+U misplaces the f levels of La, so the transitions from or to them are unreliable.", "The onsets share the error of HSE06's gap. In our tests on 44 magnetic insulators of 3d metals, HSE06 missed the measured gap, mostly an edge of absorption, by 0.7 eV on average, and was usually too wide.", "The remaining notes are on the crystal's structure and ground state.", "In our tests on oxides of divalent Mn or Ni, the gap in r²SCAN with a U was mostly too narrow, by up to 1.8 eV.", "r²SCAN+U can choose the wrong magnetic order, or give one to a crystal that really has none."], "caution": "The crystal's structure or ground state is in some doubt; see the notes after the results.", "structure": {"cell": {"a": 5.767, "b": 5.76, "c": 5.759, "alpha": 90.42, "beta": 119.45, "gamma": 119.49}, "sites": [["Ba", "1a", 0, 0, 0], ["La", "1a", 0.0035, 0.5163, 0.4869], ["Mn", "1a", 0.5026, 0.2529, 0.75], ["Nb", "1a", 0.5025, 0.7498, 0.2528], ["O", "1a", 0.0226, 0.5321, 0.0577], ["O", "1a", 0.4651, 0.5467, 0.5311], ["O", "1a", 0.4629, 0.9168, 0.95], ["O", "1a", 0.4957, 0.4598, 0.0626], ["O", "1a", 0.5923, 0.0866, 0.4827], ["O", "1a", 0.984, 0.9446, 0.4821]], "relaxed_in": "r²SCAN+U (U = 1.7 eV on Mn)", "starting_structure": "a calculated one from the Alexandria database"}, "values": {"refractive_index_at_long_wavelengths": 2.15, "electronic_permittivity": 4.64, "refractive_index_at_589_nm": 2.22, "refractive_index_at_589_nm_by_polarisation": {"nearly perpendicular to the ab plane": 2.21, "at 23° from b": 2.22, "at 8° from a": 2.23}, "birefringence_at_long_wavelengths": 0.02, "birefringence_at_589_nm": 0.018, "abbe_number": 23, "onset_of_direct_absorption_at_1_per_μm_eV": 3.55, "onset_above_band_gap_eV": 0.07, "onset_of_direct_absorption_at_10_per_μm_eV": 3.78, "direct_absorption_at_589_nm_per_μm": 0, "efficiency_of_an_ideal_solar_cell_0.5_μm_thick_by_direct_absorption_percent": 1.0}, "ground_state": {"method": "r²SCAN+U", "program": "dft", "energy_above_hull_meV_per_atom": 21, "magnetic_order": "antiferromagnetic"}, "notes_on_the_results": {"notes": ["Every transition is moved up by 0.98 eV, which makes the least direct gap 3.53 eV, as in HSE06. The band gap in HSE06 is 3.48 eV, and without phonons nothing is absorbed between the two.", "The transition across r²SCAN+U's least direct gap is weak: its Kane energy 2|p|²/m is 0.02 eV, as a mean over polarisations. The first transition at that point whose mean Kane energy is 1 eV or more lies 2.02 eV higher.", "The polarisations' onsets lie close together: their spread, from where one reaches 1 per μm to where all do, is 0.05 eV.", "Up to 11 eV, the mean ε₂, smoothed by 0.1 eV, has peaks of 1.9 at 4.0 eV, 6.8 at 6.4 eV and 5.6 at 9.2 eV.", "The remaining notes are on the crystal's structure and ground state.", "In rougher runs, whose k-points may differ, another magnetic order lies only 1.7 meV per Mn above the one that is given, and has a gap in r²SCAN+U that is about 0.4 eV narrower."]}, "run_times": {"this_property": ["HSE06 single point with band energies (20 atoms, 24 k-points, bands at 9 k-points, spin-polarised): 57 s on 16 vCPUs (AMD EPYC).", "r²SCAN+U single point with independent-particle optics (20 atoms, 180 k-points, 90-point k-mesh for the optics, 199 bands, k·p interpolation between the k-points, spin-polarised): 3.1 min on 16 vCPUs (AMD EPYC).", "r²SCAN+U single point with independent-particle optics (20 atoms, 180 k-points, 1 k-point for the optics, 86 empty bands, spin-polarised): 2.4 min on 16 vCPUs (AMD EPYC).", "Together these used 1.7 vCPU-hours."]}}